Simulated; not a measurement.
{"formula": "Ta2Te3", "space_group": "C2/m", "property": "shifts of the vibrations at Γ with pressure", "method": {"name": "harmonic modes at Γ, from force constants by displacements in r²SCAN+rVV10, in cells with 2% less and more volume, with the shape and atoms relaxed", "program": "The DFT code, with our own scripts for the modes and their slopes", "known_error": "In our only test on a metal, Sb, the slope was nearly twice the measured one, while in 14 insulators without moments, half of 62 measured slopes, all under 10 cm⁻¹ per GPa, were met within 0.4."}, "notes": ["A Grüneisen parameter is −d ln ν/d ln V, and a slope is that times the frequency over the bulk modulus, both at zero pressure and 0 K.", "Under 50 cm⁻¹ neither a Grüneisen parameter nor a slope counts as a value, since a small error in the forces can change them much.", "In our tests, two codes' Grüneisen parameters differed by up to 0.15 for lines above 170 cm⁻¹, and mostly by up to 0.4 for those from 90 to 150, and none under 90 was compared. For a line near 90 cm⁻¹ that pressure softens fast, they were −5.9 and −4.4.", "In our tests on 20 non-magnetic metals in r²SCAN, 1.5 times the k-points along each axis changed the highest line's Grüneisen parameter by 3% or less in 18, and by 10 and 14% in the other two.", "The cell's angles change too, so the axes' changes needn't add up to the volume's.", "The k-points can move a metal's low modes far: in our tests a denser mesh raised one by half in one metal, and made a large imaginary one real in another.", "The values leave out spin–orbit coupling."], "caution": "Some of these results are doubtful; see the notes after them.", "values": {"highest_mode_slope_cm-1_per_GPa": 1.9, "highest_mode_gruneisen_parameter": 0.3, "least_gruneisen_parameter_of_modes_from_50_cm-1": 0.2, "modes": [{"frequency_cm-1": 50, "symmetry": "Ag", "allowed_in": "Raman", "gruneisen_parameter": null, "slope_cm-1_per_GPa": null, "kinetic_energy_and_motion": "Te 52%, Ta 48%"}, {"frequency_cm-1": 59, "symmetry": "Bg", "allowed_in": "Raman", "gruneisen_parameter": 0.6, "slope_cm-1_per_GPa": 1.0, "kinetic_energy_and_motion": "Te 62%, Ta 38%"}, {"frequency_cm-1": 59, "symmetry": "Bu", "allowed_in": "infrared", "gruneisen_parameter": 1.6, "slope_cm-1_per_GPa": 2.6, "kinetic_energy_and_motion": "Te 61%, Ta 39%"}, {"frequency_cm-1": 66, "symmetry": "Au", "allowed_in": "infrared", "gruneisen_parameter": 0.2, "slope_cm-1_per_GPa": 0.4, "kinetic_energy_and_motion": "Te 55%, Ta 45%"}, {"frequency_cm-1": 79, "symmetry": "Ag", "allowed_in": "Raman", "gruneisen_parameter": 1.0, "slope_cm-1_per_GPa": 2.2, "kinetic_energy_and_motion": "Te 69%, Ta 31%"}, {"frequency_cm-1": 92, "symmetry": "Bu", "allowed_in": "infrared", "gruneisen_parameter": 1.2, "slope_cm-1_per_GPa": 3.2, "kinetic_energy_and_motion": "Ta 66%, Te 34%"}, {"frequency_cm-1": 101, "symmetry": "Ag", "allowed_in": "Raman", "gruneisen_parameter": 0.7, "slope_cm-1_per_GPa": 2.0, "kinetic_energy_and_motion": "Te 64%, Ta 36%"}, {"frequency_cm-1": 105, "symmetry": "Bg", "allowed_in": "Raman", "gruneisen_parameter": 0.6, "slope_cm-1_per_GPa": 1.9, "kinetic_energy_and_motion": "Ta 81%, Te 19%"}, {"frequency_cm-1": 107, "symmetry": "Bg", "allowed_in": "Raman", "gruneisen_parameter": 0.6, "slope_cm-1_per_GPa": 1.7, "kinetic_energy_and_motion": "Te 97%"}, {"frequency_cm-1": 108, "symmetry": "Ag", "allowed_in": "Raman", "gruneisen_parameter": 0.5, "slope_cm-1_per_GPa": 1.6, "kinetic_energy_and_motion": "Te 82%, Ta 18%"}, {"frequency_cm-1": 113, "symmetry": "Au", "allowed_in": "infrared", "gruneisen_parameter": 0.7, "slope_cm-1_per_GPa": 2.1, "kinetic_energy_and_motion": "Te 99%"}, {"frequency_cm-1": 117, "symmetry": "Bg", "allowed_in": "Raman", "gruneisen_parameter": 0.4, "slope_cm-1_per_GPa": 1.3, "kinetic_energy_and_motion": "Te 83%, Ta 17%"}, {"frequency_cm-1": 127, "symmetry": "Bu", "allowed_in": "infrared", "gruneisen_parameter": 0.4, "slope_cm-1_per_GPa": 1.4, "kinetic_energy_and_motion": "Te 95%"}, {"frequency_cm-1": 128, "symmetry": "Bu", "allowed_in": "infrared", "gruneisen_parameter": 0.6, "slope_cm-1_per_GPa": 2.0, "kinetic_energy_and_motion": "Te 88%"}, {"frequency_cm-1": 134, "symmetry": "Ag", "allowed_in": "Raman", "gruneisen_parameter": 0.6, "slope_cm-1_per_GPa": 2.1, "kinetic_energy_and_motion": "Ta 64%, Te 36%"}, {"frequency_cm-1": 141, "symmetry": "Ag", "allowed_in": "Raman", "gruneisen_parameter": 0.8, "slope_cm-1_per_GPa": 3.2, "kinetic_energy_and_motion": "Te 75%, Ta 25%"}, {"frequency_cm-1": 142, "symmetry": "Au", "allowed_in": "infrared", "gruneisen_parameter": 0.4, "slope_cm-1_per_GPa": 1.6, "kinetic_energy_and_motion": "Te 51%, Ta 49%; stretches Ta–Te"}, {"frequency_cm-1": 145, "symmetry": "Au", "allowed_in": "infrared", "gruneisen_parameter": 0.5, "slope_cm-1_per_GPa": 1.9, "kinetic_energy_and_motion": "Ta 56%, Te 44%; stretches Ta–Te"}, {"frequency_cm-1": 151, "symmetry": "Bg", "allowed_in": "Raman", "gruneisen_parameter": 0.5, "slope_cm-1_per_GPa": 2.1, "kinetic_energy_and_motion": "Ta 62%, Te 38%; stretches Ta–Te"}, {"frequency_cm-1": 154, "symmetry": "Bu", "allowed_in": "infrared", "gruneisen_parameter": 0.6, "slope_cm-1_per_GPa": 2.6, "kinetic_energy_and_motion": "Te 59%, Ta 41%; stretches Ta–Te"}, {"frequency_cm-1": 170, "symmetry": "Ag", "allowed_in": "Raman", "gruneisen_parameter": 0.41, "slope_cm-1_per_GPa": 2.0, "kinetic_energy_and_motion": "Te 85%"}, {"frequency_cm-1": 176, "symmetry": "Ag", "allowed_in": "Raman", "gruneisen_parameter": 0.48, "slope_cm-1_per_GPa": 2.4, "kinetic_energy_and_motion": "Ta 60%, Te 40%; stretches Ta–Te"}, {"frequency_cm-1": 187, "symmetry": "Bu", "allowed_in": "infrared", "gruneisen_parameter": 0.52, "slope_cm-1_per_GPa": 2.8, "kinetic_energy_and_motion": "Te 57%, Ta 43%; stretches Ta–Te"}, {"frequency_cm-1": 192, "symmetry": "Ag", "allowed_in": "Raman", "gruneisen_parameter": 0.49, "slope_cm-1_per_GPa": 2.7, "kinetic_energy_and_motion": "Ta 51%, Te 49%; stretches Ta–Te"}, {"frequency_cm-1": 196, "symmetry": "Bu", "allowed_in": "infrared", "gruneisen_parameter": 0.4, "slope_cm-1_per_GPa": 2.2, "kinetic_energy_and_motion": "Te 52%, Ta 48%; stretches Ta–Te"}, {"frequency_cm-1": 216, "symmetry": "Ag", "allowed_in": "Raman", "gruneisen_parameter": 0.28, "slope_cm-1_per_GPa": 1.7, "kinetic_energy_and_motion": "Ta 52%, Te 48%; stretches Ta–Te"}, {"frequency_cm-1": 219, "symmetry": "Bu", "allowed_in": "infrared", "gruneisen_parameter": 0.3, "slope_cm-1_per_GPa": 1.9, "kinetic_energy_and_motion": "Te 51%, Ta 49%; stretches Ta–Te"}], "bulk_modulus_GPa": 35, "percent_change_of_axes_for_1_percent_of_volume": {"a": 0.73, "b": 0.14, "c": 0.4}}, "structure": {"cell": {"a": 14.673, "b": 3.518, "c": 12.294, "beta": 123.47}, "sites": [["Ta", "4i", 0.0835, 0, 0.1448], ["Ta", "4i", 0.2721, 0, 0.6117], ["Te", "4i", 0.0695, 0, 0.361], ["Te", "4i", 0.3104, 0, 0.2878], ["Te", "4i", 0.3968, 0, 0.0277]], "relaxed_in": "r²SCAN+rVV10", "starting_structure": "a measured one from the Crystallography Open Database"}, "ground_state": {"method": "r²SCAN+rVV10", "program": "dft", "energy_above_hull_meV_per_atom": 0, "magnetic_order": "none"}, "notes_on_the_results": {"notes": ["If it's really a metal, free electrons largely hide the infrared lines.", "A separate calculation of its harmonic spectrum, by frozen waves, found no imaginary mode at its own wavevectors.", "The remaining notes are on the crystal's structure and ground state.", "Learned potentials relaxed some other structures of this formula and put them higher, and DFT didn't calculate them, so one may still be lower."]}, "run_times": {"this_property": ["r²SCAN+rVV10 relaxation in a fixed cell, 9 runs (10 atoms, 400 k-points): from 20 s (3 steps) to 41 s (5 steps) on 16 vCPUs, summing to 4.4 min.", "r²SCAN+rVV10 finite-difference Γ-point phonons with their ground state, 3 runs (10 atoms, 400 k-points): 12 to 13 min each on 16 vCPUs, summing to 38 min.", "Together these used 11 vCPU-hours."]}}